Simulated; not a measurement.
{"formula": "Cu2Cd0.75Mn0.25SiS4", "space_group": "Pmn2_1", "property": "random alloy", "of": {"alloy": "Cu2Cd1-xMnxSiS4", "x": 0.25}, "method": {"name": "r²SCAN on a special quasirandom cell of 128 atoms, at 0 K and without the entropy of mixing; the gap is HSE06's without spin–orbit coupling, from that cell's highest filled level to its lowest empty one", "program": "The DFT code, and icet 4.0 for the arrangement", "known_error": "In our tests on 44 magnetic insulators of 3d metals, HSE06 missed the measured gap, mostly an edge of absorption, by 0.7 eV on average, and was usually too wide."}, "notes": ["The gap is that of one small arrangement, whose outermost levels may lie on a few atoms, so it can differ in a larger cell.", "In our tests two codes' mixing energies differed by up to 1.3 meV per atom, which here would be 0.06 eV in the interaction parameter.", "Without a U, r²SCAN's gap in a compound with moments on an open d shell can be several times too narrow, or missing.", "r²SCAN can choose the wrong magnetic order for an end member, or give one to a crystal that really has none.", "The cell holds only 4 Mn atoms, so it is a rough stand-in for a random alloy.", "The distances are means over each shared site's 4 nearest atoms."], "values": {"band_gap_eV": 2.48, "mixing_energy_meV_per_atom": 0.9, "interaction_parameter_eV_per_shared_site": 0.038, "formation_energy_eV_per_atom": -0.659, "net_spin_moment_μB_per_atom": 0.0, "mean_sizes_of_spin_moments_in_atomic_spheres_μB": {"Mn": 4.2}, "density_g_per_cm3": 4.18, "volume_Å3_per_atom": 18.93, "volume_above_vegards_law_percent": 0.0, "mean_nearest_neighbour_distances_Å": {"Cd–S": 2.54, "Mn–S": 2.44}}, "structure": {"cell": {"a": 7.578, "b": 6.424, "c": 6.222}, "sites": [["Cu", "4b", 0.2486, 0.1753, 0], [{"Cd": 0.75, "Mn": 0.25}, "2a", 0, 0.3462, 0.4957], ["Si", "2a", 0, 0.6796, 0.9927], ["S", "2a", 0, 0.3583, 0.8992], ["S", "2a", 0, 0.7041, 0.3366], ["S", "4b", 0.2256, 0.8394, 0.8662]], "relaxed_in": "r²SCAN", "starting_structure": "one between the relaxed Cu2CdSiS4 and Cu2MnSiS4, both begun in the structure of Cu2CdSiS4, which is a calculated one from the Materials Project"}, "ground_state": {"method": "r²SCAN", "program": "dft", "energy_above_hull_meV_per_atom": 1}, "notes_on_the_results": {"notes": ["The cell's spins were started in the antiferromagnetic order that was found for Cu2MnSiS4. No other start was tried, so a lower state may exist, and a real alloy's spins may be disordered. The mixing energy is taken from each end member's own lowest state, which for Cu2CdSiS4 has no moments.", "The structure is the supercell's average, in Cu2CdSiS4's symmetry, and the atoms lie up to 0.10 Å from its sites. A learned potential took the relaxation's first steps, and DFT finished it.", "The formation energy is relative to fcc Cu, hcp Cd, antiferromagnetic δ-Mn (lower in r²SCAN than its usual form), diamond Si and orthorhombic S₈."]}, "run_times": {"this_property": ["r²SCAN single point, 2 runs (16 atoms): 42 s (36 k-points, spin-polarised) and 49 s (120 k-points) on 4 vCPUs (Intel Xeon).", "r²SCAN relaxation (16 atoms, 36 k-points, 5 steps): 17 s on 4 vCPUs (AMD EPYC).", "r²SCAN single point with band energies (16 atoms, 36 k-points, bands at 72 k-points): 19 s on 16 vCPUs (Intel Xeon).", "r²SCAN single point with band energies (16 atoms, 36 k-points, bands at 4 k-points): 21 s on 4 vCPUs (Intel Xeon).", "The learned potential PET-OMat, first guess at the structure, which DFT may not use (16 atoms): 7 s on 4 vCPUs (Intel Xeon).", "r²SCAN single point, 12 runs (spin-polarised): from 18 s (16 atoms, 24 k-points, light settings) to 56 s (32 atoms, 12 k-points, light settings) on 4 vCPUs (Intel Xeon), summing to 6.6 min.", "r²SCAN single point, 6 runs (spin-polarised): from 15 s (32 atoms, 16 k-points, light settings) to 7.8 min (128 atoms, 18 k-points) on 16 vCPUs, summing to 9.8 min.", "r²SCAN relaxation, 3 runs (spin-polarised): from 9 s (16 atoms, 24 k-points, 5 steps) to 6.9 min (128 atoms, 6 k-points, 4 steps) on 16 vCPUs (Intel Xeon), summing to 7.2 min.", "r²SCAN single point with band energies, 4 runs (spin-polarised): from 92 s (32 atoms, 80 k-points, bands at 20 k-points) to 40 min (128 atoms, 18 k-points, bands at 70 k-points) on 16 vCPUs (Intel Xeon), summing to 56 min.", "The learned potential PET-OMat, relaxations of the shaken end members, with the choice of their supercell (128 atoms): 60 s on 4 vCPUs (AMD EPYC).", "icet and the learned potential PET-OMat, search for a special quasirandom structure, and its relaxation to start DFT from (128 atoms): 56 s on 4 vCPUs (AMD EPYC).", "HSE06 single point (128 atoms, 4 k-points, spin-polarised): 4.8 min on 32 vCPUs (AMD EPYC).", "Together these used 23 vCPU-hours.", "Its runs, timed or not, include those on its pure end members."]}}